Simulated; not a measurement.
{"formula": "SrMgIn2", "space_group": "Pnma", "property": "Bader charges", "method": {"name": "r²SCAN, with Bader's analysis of the density", "program": "our DFT code", "known_error": "In our tests on over 100 crystals, our DFT code's and VASP's mean charges of an element differed by 0.01 e in the median, and by about 0.3 e at most, in perchlorates, where our DFT code's match a calculation with all the electrons."}, "notes": ["Sites are numbered by element in the order of the structure's list, and are given only where an element's atoms differ by 0.05 e or more.", "A Bader charge is not an oxidation state: in a salt it's usually smaller, and in an alloy it also counts how the atoms share the space.", "Our own script averages the atoms' charges, and gives any maximum of the density on a bond between two like atoms of a non-metal or metalloid to those atoms.", "Electrons between the atoms, as in an electride, count as an atom's unless the density has a maximum there."], "values": {"mean_charges_e": {"Sr": 1.3, "Mg": 1.25, "In": -1.27}, "charges_of_unlike_sites_e": {"In1": -1.12, "In2": -1.43}, "mean_basin_volumes_Å3": {"Sr": 21.4, "Mg": 11.2, "In": 39.5}}, "structure": {"cell": {"a": 7.824, "b": 4.928, "c": 11.583}, "sites": [["Sr", "4c", 0.214, 0.25, 0.1714], ["Mg", "4c", 0.4549, 0.25, 0.9013], ["In", "4c", 0.0726, 0.25, 0.8501], ["In", "4c", 0.2812, 0.25, 0.4641]], "relaxed_in": "r²SCAN", "starting_structure": "a calculated one from the Alexandria database"}, "ground_state": {"method": "r²SCAN", "program": "our DFT code", "energy_above_hull_meV_per_atom": 25, "magnetic_order": "none"}, "run_times": {"this_property": ["Our DFT code, r²SCAN single point with Bader charges (16 atoms, 210 k-points): 23 s on 16 vCPUs (AMD EPYC)."]}}